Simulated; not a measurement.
{"formula": "Mg3Rh4Si", "space_group": "I4/mmm", "property": "Bader charges", "method": {"name": "r²SCAN, with Bader's analysis of the density", "program": "our DFT code", "known_error": "In our tests on over 100 crystals, our DFT code's and VASP's mean charges of an element differed by 0.01 e in the median, and by about 0.3 e at most, in perchlorates, where our DFT code's match a calculation with all the electrons."}, "notes": ["A Bader charge is not an oxidation state: in a salt it's usually smaller, and in an alloy it also counts how the atoms share the space.", "Our own script averages the atoms' charges, and gives any maximum of the density on a bond between two like atoms of a non-metal or metalloid to those atoms.", "Electrons between the atoms, as in an electride, count as an atom's unless the density has a maximum there."], "values": {"mean_charges_e": {"Mg": 1.59, "Rh": -1.32, "Si": 0.51}, "mean_basin_volumes_Å3": {"Mg": 4.9, "Rh": 21.1, "Si": 11.9}}, "structure": {"cell": {"a": 4.26, "c": 12.252}, "sites": [["Mg", "2a", 0, 0, 0], ["Mg", "4e", 0, 0, 0.2489], ["Rh", "8g", 0, 0.5, 0.1169], ["Si", "2b", 0, 0, 0.5]], "relaxed_in": "r²SCAN", "starting_structure": "a calculated one from the Alexandria database"}, "ground_state": {"method": "r²SCAN", "program": "our DFT code", "energy_above_hull_meV_per_atom": 1, "magnetic_order": "none"}, "run_times": {"this_property": ["Our DFT code, r²SCAN single point with Bader charges (8 atoms, 800 k-points): 16 s on 4 vCPUs (AMD EPYC)."]}}